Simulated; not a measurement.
{"formula": "LiHBrCl", "space_group": "Cm", "property": "orbital make-up of the electronic states", "method": {"name": "r²SCAN+rVV10, with Löwdin's projections of the states", "program": "our DFT code", "known_error": "In our tests on 61 crystals, our DFT code and VASP agreed within 0.05 eV on a centre and 1 point on a share nine times in ten, but another choice of orbitals often changes a share by 10 to 60% of itself, and typically moves a centre by 0.1 eV, or by 0.3 for an early metal's d and 0.7 for a metal's p."}, "notes": ["Our DFT code projects the states on free atoms' orbitals, made orthogonal by Löwdin's method, and our own script averages over energy, so counts and shares are approximate.", "A shell's centre is the mean energy of the middle 80% of its filled states, over all its element's atoms, and its marks are the means around their 10% and 90% points. Its count includes its share of the bonds, so a formally empty shell has one too.", "Energies are from the valence-band top, and states are counted down to −12 eV, or −17 for Br 4p and Cl 3p. A shell may have gaps between its marks, so its centre is a mean and needn't be a level. Weight in a distant band can pull a mark far out, and the centre too.", "The shares of the highest filled and the lowest empty state are means over any states that are degenerate with them. Those within 0.3 eV can differ, since a flatter band nearby can outweigh that state.", "These states are calculated without spin–orbit coupling, which would split Br 4p.", "The remaining notes are on the crystal's structure and ground state.", "The gap of a halide in r²SCAN+rVV10 is typically 25 to 35% too narrow, by our tests."], "caution": "Some of these results are doubtful; see the notes after them.", "values": {"filled_shells": {"H 1s": {"electrons_per_atom": 0.5, "centre_eV": -5.29, "lower_mark_eV": -5.5, "upper_mark_eV": -4.2}, "Br 4p": {"electrons_per_atom": 5.7, "centre_eV": -0.75, "lower_mark_eV": -1.7, "upper_mark_eV": -0.3}, "Cl 3p": {"electrons_per_atom": 5.4, "centre_eV": -2.35, "lower_mark_eV": -5.3, "upper_mark_eV": -1.0}}, "shares_within_0.3_eV_of_the_valence_band_top_percent": {"Br 4p": 92, "Cl 3p": 6, "the rest": 1}, "shares_within_0.3_eV_of_the_conduction_band_bottom_percent": {"H 1s": 22, "Cl 3p": 7, "Br 4p": 1, "the rest": 69}, "shares_of_the_highest_filled_state_percent": {"Br 4p": 97, "Cl 3p": 3, "the rest": 1}, "shares_of_the_lowest_empty_state_percent": {"H 1s": 20, "Cl 3p": 6, "the rest": 74}}, "structure": {"cell": {"a": 7.014, "b": 4.092, "c": 7.027, "beta": 120.37}, "sites": [["Li", "2a", 0, 0, 0], ["H", "2a", 0.2547, 0, 0.5388], ["Br", "2a", 0.2697, 0, 0.864], ["Cl", "2a", 0.3039, 0, 0.3802]], "relaxed_in": "r²SCAN+rVV10", "starting_structure": "a calculated one from the Alexandria database"}, "ground_state": {"method": "r²SCAN+rVV10", "program": "our DFT code", "energy_above_hull_meV_per_atom": 40, "magnetic_order": "none"}, "notes_on_the_results": {"notes": ["The rest of the states lies in shells that aren't named, such as most elements' outer s, or in no orbital, as between the atoms. At the conduction-band bottom it is so large that the named shells are a poor description. Most metals' empty p shells aren't projected on, so their neighbours' counts and shares take in part of that weight."]}, "run_times": {"this_property": ["Our DFT code, r²SCAN+rVV10 single point with density of states (4 atoms, 8×8×8 k-mesh, 16×16×16 k-mesh for the density of states): 30 s on 16 vCPUs (Intel Xeon)."]}}